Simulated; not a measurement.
{"formula": "ZrTe3O8", "space_group": "Ia-3", "property": "the electronic and static permittivities, Born charges and optical vibrations at Γ", "method": {"name": "the dielectric response, starting from the crystal as relaxed in PBE+D3", "program": "our DFT code", "run_in": "PBE+D3", "as_run": ["Our DFT code calculated the response to a field and the vibrations at Γ by perturbation theory in PBE+D3, for the relaxed crystal."], "by_quantity": ["birefringence: PBE+D3, of the electrons alone, at long wavelengths; in size", "refractive index: PBE+D3, of the electrons alone, at long wavelengths"], "in_general": "Perturbation theory gives the electronic permittivity and, except in most magnets, the Born charges. Where it can't take the ground state's functional, another stands in. Harmonic vibrations give the ions' part. Against measurements, r²SCAN's electronic permittivity was typically 5% off (HSE06's 2%), at worst 31% high or 66% low, and the top frequency 3%. Across 120 crystals, r²SCAN's static permittivity was typically 4% off below 20, and 21% above. Our DFT code gives the electrons' response and force constants. A repeat uses VASP. Our own scripts take slopes where runs give only forces or Berry phases, impose symmetry and sum rules, find the modes, and apply Gonze and Lee's formulas."}, "notes": ["Our DFT code calculated the response to a field and the vibrations at Γ by perturbation theory in PBE+D3, for the relaxed crystal."], "caution": "Some of these results are doubtful; see the notes after them.", "values": {"electronic_permittivity": 4.98, "static_permittivity": null, "refractive_index": 2.232, "birefringence": 0, "lowest_optical_vibration_at_Γ_in_cm⁻¹": -35, "highest_vibration_at_Γ_without_the_longitudinal_shift_in_cm⁻¹": 831, "highest_vibration_at_Γ_with_the_longitudinal_shift_in_cm⁻¹": 831}, "structure": {"cell": {"a": 11.271}, "sites": [["Zr", "8a", 0, 0, 0], ["Te", "24d", 0.2118, 0, 0.25], ["O", "16c", 0.1696, 0.1696, 0.1696], ["O", "48e", 0.0663, 0.1349, 0.6079]], "relaxed_in": "PBE+D3", "starting_structure": "a measured one from the Crystallography Open Database"}, "notes_on_the_results": {"notes": ["Electronic permittivity ε∞, with the ions held: 4.98. Well below the gap and above the vibrations, the mean gives a refractive index of 2.232.", "Born charges in e, as means over directions: Zr +6.22, Te +4.41 (principal values +2.96, +3.82 and +6.46), O1 −2.54 (principal values −3.32, −3.32 and −0.97), O2 −2.40 (principal values −4.20, −1.90 and −1.09).", "The static permittivity is too unsure to count as a result. A vibration at Γ is imaginary, at 35i cm⁻¹, so in PBE+D3 the crystal would distort, unless zero-point motion or heat holds it. The ions' response holds only at a minimum. Moving the atoms along the vibration at 35i cm⁻¹ would lower the space group to R-3 or C2/c, or further, depending on how its components are combined. From the electrons and the real vibrations alone, the static permittivity would be 23.5.", "Optical vibrations at Γ, without the longitudinal shift, run from 35i to 831 cm⁻¹, and number 141. Other imaginary ones lie at 27i cm⁻¹. The lowest one's kinetic energy is 98% Te, and the highest one's 95% O. With the field that a long polar wave brings, the polar vibrations reach 772 cm⁻¹ at most, so the highest frequency is still the 831 of one that isn't polar."], "on_the_method": {"caveats": ["The static permittivity is too unsure to count as a result. A vibration at Γ is imaginary, at 35i cm⁻¹, so in PBE+D3 the crystal would distort, unless zero-point motion or heat holds it.", "Other imaginary ones lie at 27i cm⁻¹."]}}, "run_times": {"this_calculation": ["Our DFT code, PBE+D3 DFPT Γ-point phonons, permittivity and Born charges with their ground state (48 atoms, 3×3×3 k-mesh, 4×4×4 k-mesh for the field's response in a reduced basis): 9.8 min on 16 vCPUs (AMD EPYC)."]}}